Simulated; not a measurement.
{"formula": "Y2Pd5Ga5", "space_group": "Pmmm", "property": "Bader charges", "method": {"name": "r²SCAN, with Bader's analysis of the density", "program": "our DFT code", "known_error": "In our tests on over 100 crystals, our DFT code's and VASP's mean charges of an element differed by 0.01 e in the median, and by about 0.3 e at most, in perchlorates, where our DFT code's match a calculation with all the electrons."}, "notes": ["Sites are numbered by element in the order of the structure's list, and are given only where an element's atoms differ by 0.05 e or more.", "A Bader charge is not an oxidation state: in a salt it's usually smaller, and in an alloy it also counts how the atoms share the space.", "Our own script averages the atoms' charges, and gives any maximum of the density on a bond between two like atoms of a non-metal or metalloid to those atoms.", "Electrons between the atoms, as in an electride, count as an atom's unless the density has a maximum there."], "structure": {"cell": {"a": 4.279, "b": 5.263, "c": 9.256}, "sites": [["Y", "1a", 0, 0, 0], ["Y", "1g", 0, 0.5, 0.5], ["Pd", "1d", 0.5, 0, 0.5], ["Pd", "2q", 0, 0, 0.3119], ["Pd", "2r", 0, 0.5, 0.1636], ["Ga", "1f", 0.5, 0.5, 0], ["Ga", "4v", 0.5, 0.2543, 0.2621]], "relaxed_in": "r²SCAN", "starting_structure": "a calculated one from the Alexandria database"}, "values": {"mean_charges_e": {"Y": 1.77, "Pd": -0.78, "Ga": 0.08}, "charges_of_unlike_sites_e": {"Pd1": -0.71, "Pd2": -0.76, "Pd3": -0.84, "Ga1": -0.06, "Ga2": 0.11}, "mean_basin_volumes_Å3": {"Y": 16.0, "Pd": 19.1, "Ga": 16.2}}, "ground_state": {"method": "r²SCAN", "program": "our DFT code", "energy_above_hull_meV_per_atom": 27, "magnetic_order": "none"}, "run_times": {"this_property": ["Our DFT code, r²SCAN single point with Bader charges (12 atoms, 432 k-points): 17 s on 16 vCPUs (AMD EPYC)."]}}